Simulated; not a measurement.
{"material": "amorphous La₀.₅Ti₀.₅O₁.₀₇N₀.₄₆ on monolayer MoS₂", "family": "amorphous insulators on monolayer channels", "design": {"channel": "MoS2", "host": "La", "guest": "Ti", "share": 0.5, "nitrogen": 0.3}, "what": "one periodic stack of amorphous La₀.₅Ti₀.₅O₁.₀₇N₀.₄₆ and monolayer MoS₂, with two interfaces", "formula": "La22Mo12Ti22H8N22O48S24", "method": "A stack is periodic, with one perfect trigonal prismatic sheet of 12 formula units between the two faces of a film of the insulator. The film was melted and quenched alone by the learned potential PET-MAD, with every mass set to 25 u, and four hydrogens on each face, which extra anions balance (two H₂O in an oxide). Restraints kept it within 21 Å, the anions apart, and each hydrogen on an anion near its face. That potential, with D3's dispersion, laid the sheet on the film and set the stack's height. Then r²SCAN+rVV10 relaxed its atoms for up to about eight steps at Γ, and r²SCAN at one other k-point lined up the sheet and the film's middle by the potentials at their atoms. The insulator's edges are medians over 6 cells of the glass alone, which PET-MAD quenched and r²SCAN relaxed. They are from PBE0 with 1/ε∞ of exact exchange, in one snapshot of PET-MAD's zero-point and 300 K vibrations. The sheet is cut from the 2H crystal, as r²SCAN+rVV10 relaxes that. Its edges are the free sheet's in HSE06, each moved as spin–orbit coupling moves r²SCAN's. The code is our DFT code, but for the crystal, the spin–orbit shifts and the glass's ε∞, which are VASP's.", "check_against_measurements": {"summary": "This method failed its check, against 20 barriers for holes by photoemission on MoS₂ and WS₂ of one or more layers. A change of insulator was 1.31 eV off (root mean square), where 0.5 was allowed and predicting no change gives 1.28. The values were 1.0 eV off, and the worst, one each of TiO₂ and ZnO, 2.5 eV. Three changes of channel on silica were 0.95 eV off, against 0.57. Six conduction edges by internal photoemission were from 0.4 eV too low to 1.4 eV too high. These figures are from before hydrogen was tethered to the anions in the melt. The channel's gap, which the barrier for electrons subtracts, is unchecked, as are the density, the permittivity and the bonds.", "properties": {}}, "caveats": ["The barriers rest on the dipoles of the film's faces, which the potential and the assumed amount of hydrogen set, and the standard errors leave that out. The potential feels no long-range field, and nothing keeps a film unpolarised. So a stack's barriers are for the film's middle, between faces whose own can differ by 2 eV. An insulator that is grown on a sheet may meet it quite differently, and its screening of the sheet's gap isn't included.", "A stack has a gap if r²SCAN gives it over 0.3 eV at its one k-point. The others are averaged in, and the mean is unsound if they are the majority.", "By our own rule, a cell is partly crystallised if its cations' strongest Bragg peak is over half a perfect crystal's. Glassy ones have 0.15 to 0.4 of it, and some lie between.", "The hybrid's gaps of these glasses can miss those of real films by about 2 eV either way. Silica's is 9.9 eV against a measured 8.9 (Afanas'ev and Stesmans, 2000).", "The quick quench leaves defects in some films, such as molecules of water, or silicon with under four anions."], "against_photoemission": "This very pair wasn't compared. In the check's TiO₂ on monolayer MoS₂, the barrier for holes is within 0.1 eV of one group's measured value. In the check's TiO₂ on multilayer MoS₂, the barrier for holes is 2.49 eV above one group's measured value. Those two groups' measurements conflict by about 2.5 eV, once the calculated change with thickness is allowed for. Nitrogen moves the valence edge, and this design may miss by another amount.", "this_stack": {"electron_barrier_ev": 2.201, "hole_barrier_ev": -0.473, "r2scan_gap_at_one_k_point_ev": 0.378}, "mean_of_all_stacks": {"electron_barrier_ev": 2.257, "hole_barrier_ev": -0.528, "percent_with_a_gap": 81.25}, "partly_crystallised": false, "strongest_bragg_peak_of_the_cations": 0.251, "closest_pair_across_without_hydrogen": {"atoms": "S–N", "angstrom": 2.96}, "hydrogens_on_no_anion": 0, "oxygens_with_two_or_more_hydrogens": 0, "quench_ps": 15.0, "structure_from_learned_potential": {"lattice_angstrom": [[11.0, 0.0, 0.0], [-5.5, 9.526, 0.0], [0.0, 0.0, 25.536]], "sites_fractional": [["Mo", 0.199, 0.6718, 0.0569], ["S", 0.8646, 0.3398, 0.9958], ["S", 0.8652, 0.3406, 0.1174], ["Mo", 0.3657, 0.008, 0.0564], ["S", 0.0331, 0.672, 0.9958], ["S", 0.0312, 0.6734, 0.1159], ["Mo", 0.1975, 0.1729, 0.056], ["S", 0.8652, 0.8403, 0.9949], ["S", 0.8655, 0.8408, 0.1165], ["Mo", 0.3642, 0.5065, 0.0573], ["S", 0.0318, 0.1735, 0.9946], ["S", 0.0311, 0.1731, 0.1166], ["Mo", 0.5332, 0.8404, 0.0568], ["S", 0.1996, 0.5065, 0.9957], ["S", 0.1971, 0.5052, 0.118], ["Mo", 0.5311, 0.3394, 0.0569], ["S", 0.1998, 0.0069, 0.9947], ["S", 0.1973, 0.0061, 0.1166], ["Mo", 0.6983, 0.673, 0.056], ["S", 0.3639, 0.3416, 0.997], ["S", 0.3634, 0.339, 0.1176], ["Mo", 0.8645, 0.0071, 0.0558], ["S", 0.5299, 0.6724, 0.9957], ["S", 0.5325, 0.6738, 0.1175], ["Mo", 0.6969, 0.1729, 0.0569], ["S", 0.3668, 0.8403, 0.9969], ["S", 0.3657, 0.841, 0.1174], ["Mo", 0.8643, 0.5057, 0.0562], ["S", 0.5314, 0.1737, 0.9961], ["S", 0.5302, 0.1731, 0.1182], ["Mo", 0.0318, 0.8402, 0.0554], ["S", 0.6979, 0.5056, 0.9952], ["S", 0.6991, 0.5072, 0.1174], ["Mo", 0.032, 0.3398, 0.0562], ["S", 0.6966, 0.0062, 0.9956], ["S", 0.6991, 0.0075, 0.1179], ["O", 0.5166, 0.2924, 0.6881], ["La", 0.509, 0.5625, 0.8504], ["Ti", 0.7556, 0.7004, 0.4704], ["O", 0.5216, 0.6033, 0.6382], ["Ti", 0.7313, 0.9971, 0.4829], ["Ti", 0.2288, 0.9715, 0.7732], ["O", 0.7129, 0.7996, 0.879], ["La", 0.6192, 0.9555, 0.8443], ["O", 0.9052, 0.0634, 0.6685], ["O", 0.192, 0.7702, 0.3935], ["La", 0.4357, 0.887, 0.4151], ["O", 0.4629, 0.1001, 0.4481], ["O", 0.8393, 0.1787, 0.8815], ["O", 0.7253, 0.5765, 0.8195], ["O", 0.5383, 0.877, 0.4963], ["La", 0.7257, 0.1028, 0.3002], ["O", 0.7379, 0.9026, 0.2726], ["La", 0.2999, 0.279, 0.7545], ["N", 0.1893, 0.7999, 0.7928], ["Ti", 0.5919, 0.2313, 0.4039], ["Ti", 0.4842, 0.6452, 0.7072], ["O", 0.8426, 0.9837, 0.7999], ["Ti", 0.1537, 0.5746, 0.3868], ["Ti", 0.8642, 0.4714, 0.416], ["O", 0.3279, 0.6332, 0.4142], ["La", 0.0651, 0.3969, 0.5303], ["O", 0.3403, 0.519, 0.5318], ["N", 0.9688, 0.1528, 0.3539], ["O", 0.2245, 0.958, 0.521], ["O", 0.2117, 0.9859, 0.6992], ["Ti", 0.2236, 0.9299, 0.5895], ["O", 0.2655, 0.3817, 0.8314], ["N", 0.1817, 0.4767, 0.3332], ["N", 0.6435, 0.3793, 0.5757], ["N", 0.4574, 0.0102, 0.8788], ["O", 0.7096, 0.601, 0.2644], ["N", 0.6806, 0.1652, 0.6251], ["N", 0.7165, 0.0684, 0.4191], ["La", 0.8785, 0.4766, 0.8695], ["La", 0.1079, 0.6173, 0.6651], ["O", 0.1275, 0.0448, 0.8081], ["O", 0.192, 0.2143, 0.6678], ["O", 0.5664, 0.567, 0.4549], ["O", 0.9712, 0.1749, 0.4694], ["La", 0.4253, 0.1731, 0.2925], ["O", 0.782, 0.3142, 0.3671], ["O", 0.9269, 0.8657, 0.7127], ["O", 0.3223, 0.655, 0.709], ["N", 0.4498, 0.3097, 0.8852], ["O", 0.6426, 0.2445, 0.2614], ["O", 0.9396, 0.2922, 0.2664], ["O", 0.6722, 0.2917, 0.8312], ["La", 0.0376, 0.1917, 0.8413], ["Ti", 0.7898, 0.3806, 0.6256], ["La", 0.4062, 0.4903, 0.368], ["O", 0.5121, 0.3165, 0.3672], ["O", 0.3717, 0.2758, 0.5268], ["Ti", 0.4909, 0.1714, 0.8461], ["Ti", 0.7769, 0.4847, 0.5285], ["O", 0.1742, 0.9812, 0.2856], ["Ti", 0.8989, 0.3008, 0.7407], ["O", 0.6479, 0.8177, 0.7133], ["O", 0.7523, 0.1288, 0.5311], ["La", 0.1489, 0.0957, 0.478], ["O", 0.2802, 0.3408, 0.4407], ["La", 0.9074, 0.804, 0.8182], ["La", 0.7769, 0.7397, 0.6324], ["Ti", 0.0738, 0.0359, 0.3373], ["La", 0.6912, 0.4345, 0.7512], ["N", 0.4118, 0.1278, 0.778], ["Ti", 0.9059, 0.2179, 0.4119], ["Ti", 0.7953, 0.9971, 0.7312], ["N", 0.4833, 0.5164, 0.7512], ["O", 0.5141, 0.0696, 0.3476], ["Ti", 0.0626, 0.0044, 0.6739], ["Ti", 0.7429, 0.7653, 0.3047], ["O", 0.987, 0.7241, 0.8814], ["La", 0.2014, 0.5563, 0.7941], ["O", 0.9668, 0.5887, 0.3537], ["Ti", 0.0649, 0.295, 0.6511], ["O", 0.3792, 0.0977, 0.6086], ["O", 0.6061, 0.7007, 0.3513], ["N", 0.0546, 0.2804, 0.7531], ["N", 0.7188, 0.1088, 0.742], ["O", 0.1099, 0.5457, 0.874], ["Ti", 0.4054, 0.4324, 0.4908], ["La", 0.4203, 0.3427, 0.619], ["O", 0.9232, 0.8344, 0.3345], ["N", 0.9315, 0.4642, 0.7752], ["La", 0.2273, 0.7928, 0.8844], ["Ti", 0.7928, 0.0914, 0.6022], ["La", 0.5405, 0.1517, 0.5358], ["Ti", 0.0243, 0.7762, 0.3864], ["N", 0.1244, 0.9879, 0.3965], ["N", 0.7084, 0.3642, 0.4632], ["O", 0.7678, 0.6565, 0.5385], ["O", 0.0399, 0.908, 0.6131], ["O", 0.8109, 0.5391, 0.6664], ["O", 0.8164, 0.8836, 0.4738], ["N", 0.0215, 0.6863, 0.2376], ["Ti", 0.0838, 0.2985, 0.3066], ["La", 0.8633, 0.4643, 0.2743], ["O", 0.2147, 0.2318, 0.3068], ["La", 0.4436, 0.7352, 0.5767], ["N", 0.0092, 0.4377, 0.4339], ["N", 0.9921, 0.2136, 0.5866], ["N", 0.9353, 0.3628, 0.6698], ["O", 0.6937, 0.8928, 0.5938], ["N", 0.9165, 0.4804, 0.5689], ["O", 0.4277, 0.7198, 0.8377], ["N", 0.2716, 0.7966, 0.6054], ["O", 0.1865, 0.4703, 0.6232], ["La", 0.495, 0.0725, 0.6893], ["N", 0.8941, 0.6694, 0.439], ["H", 0.6931, 0.6024, 0.2274], ["H", 0.1254, 0.8827, 0.2732], ["H", 0.1077, 0.6955, 0.219], ["H", 0.982, 0.7295, 0.2123], ["H", 0.7362, 0.7997, 0.9154], ["H", 0.8245, 0.183, 0.9186], ["H", 0.5015, 0.3211, 0.9196], ["H", 0.3481, 0.269, 0.8965]]}, "structure_after_r2scan": {"lattice_angstrom": [[11.0, 0.0, 0.0], [-5.5, 9.526, 0.0], [0.0, 0.0, 25.536]], "sites_fractional": [["Mo", 0.1755, 0.6158, 0.0674], ["S", 0.8426, 0.283, 0.0068], ["S", 0.8418, 0.2831, 0.1288], ["Mo", 0.3438, 0.9514, 0.0678], ["S", 0.0096, 0.6164, 0.0058], ["S", 0.0095, 0.6147, 0.1281], ["Mo", 0.1752, 0.1169, 0.0694], ["S", 0.8427, 0.7838, 0.0069], ["S", 0.8436, 0.7839, 0.1293], ["Mo", 0.3429, 0.4502, 0.069], ["S", 0.0102, 0.1169, 0.0072], ["S", 0.0081, 0.1168, 0.13], ["Mo", 0.5107, 0.7842, 0.0679], ["S", 0.1771, 0.449, 0.0068], ["S", 0.1753, 0.4502, 0.1297], ["Mo", 0.5084, 0.2819, 0.0689], ["S", 0.1755, 0.9518, 0.0074], ["S", 0.176, 0.9487, 0.1294], ["Mo", 0.6765, 0.6174, 0.0682], ["S", 0.3405, 0.2823, 0.0084], ["S", 0.3427, 0.2832, 0.1308], ["Mo", 0.8426, 0.9508, 0.0682], ["S", 0.509, 0.6157, 0.007], ["S", 0.5104, 0.6181, 0.1295], ["Mo", 0.6739, 0.1161, 0.0678], ["S", 0.3444, 0.7839, 0.0067], ["S", 0.3429, 0.7835, 0.1288], ["Mo", 0.8435, 0.4504, 0.0674], ["S", 0.5085, 0.1173, 0.0061], ["S", 0.5084, 0.1154, 0.1298], ["Mo", 0.0089, 0.7816, 0.0678], ["S", 0.6756, 0.4497, 0.0072], ["S", 0.6774, 0.4506, 0.1294], ["Mo", 0.0097, 0.2832, 0.0682], ["S", 0.676, 0.9503, 0.0062], ["S", 0.6757, 0.9508, 0.1294], ["O", 0.5359, 0.3024, 0.6813], ["La", 0.5273, 0.5817, 0.8407], ["Ti", 0.7584, 0.7114, 0.4653], ["O", 0.5297, 0.6209, 0.6336], ["Ti", 0.7298, 0.0111, 0.4745], ["Ti", 0.2679, 0.0138, 0.7885], ["O", 0.7028, 0.8005, 0.8812], ["La", 0.6321, 0.9766, 0.8421], ["O", 0.9049, 0.0487, 0.6572], ["O", 0.192, 0.7864, 0.383], ["La", 0.4282, 0.9076, 0.4091], ["O", 0.4552, 0.1219, 0.4423], ["O", 0.8467, 0.137, 0.8949], ["O", 0.7492, 0.5869, 0.8166], ["O", 0.5359, 0.9048, 0.4891], ["La", 0.7267, 0.127, 0.3], ["O", 0.7338, 0.9277, 0.2661], ["La", 0.3083, 0.2966, 0.7497], ["N", 0.1923, 0.8281, 0.804], ["Ti", 0.5823, 0.255, 0.3971], ["Ti", 0.4981, 0.6614, 0.7035], ["O", 0.8427, 0.9875, 0.8012], ["Ti", 0.1511, 0.5898, 0.3803], ["Ti", 0.8609, 0.4847, 0.4093], ["O", 0.3217, 0.6479, 0.41], ["La", 0.0732, 0.404, 0.5239], ["O", 0.3454, 0.5293, 0.5267], ["N", 0.9738, 0.1744, 0.3441], ["O", 0.2324, 0.9677, 0.5157], ["O", 0.2352, 0.0344, 0.7153], ["Ti", 0.2337, 0.939, 0.5848], ["O", 0.2672, 0.4094, 0.821], ["N", 0.1825, 0.4948, 0.3266], ["N", 0.6519, 0.3877, 0.5722], ["N", 0.4367, 0.0195, 0.8771], ["O", 0.7084, 0.6256, 0.2556], ["N", 0.6845, 0.1684, 0.6193], ["N", 0.7287, 0.0946, 0.4112], ["La", 0.8869, 0.503, 0.8679], ["La", 0.1137, 0.6172, 0.6558], ["O", 0.1526, 0.0743, 0.8189], ["O", 0.2018, 0.2276, 0.6616], ["O", 0.5698, 0.5824, 0.4485], ["O", 0.9888, 0.1835, 0.4624], ["La", 0.4179, 0.1915, 0.2849], ["O", 0.7649, 0.3429, 0.358], ["O", 0.9442, 0.8893, 0.7178], ["O", 0.3255, 0.6539, 0.7072], ["N", 0.4734, 0.3486, 0.8924], ["O", 0.639, 0.2657, 0.2544], ["O", 0.9359, 0.3182, 0.2603], ["O", 0.6995, 0.2703, 0.8575], ["La", 0.0418, 0.2104, 0.8369], ["Ti", 0.7949, 0.3867, 0.6215], ["La", 0.4026, 0.507, 0.3624], ["O", 0.4979, 0.335, 0.361], ["O", 0.3846, 0.291, 0.5222], ["Ti", 0.5152, 0.2035, 0.8562], ["Ti", 0.7836, 0.4966, 0.5255], ["O", 0.17, 0.0052, 0.2733], ["Ti", 0.9046, 0.3048, 0.7375], ["O", 0.6674, 0.832, 0.7062], ["O", 0.763, 0.1445, 0.5237], ["La", 0.1738, 0.1109, 0.4679], ["O", 0.286, 0.3563, 0.4364], ["La", 0.9247, 0.8265, 0.8161], ["La", 0.7894, 0.7776, 0.6322], ["Ti", 0.0712, 0.0546, 0.3276], ["La", 0.7011, 0.4493, 0.7436], ["N", 0.4539, 0.1867, 0.7856], ["Ti", 0.9246, 0.2338, 0.4075], ["Ti", 0.8235, 0.0218, 0.7299], ["N", 0.5096, 0.5284, 0.743], ["O", 0.5115, 0.0931, 0.343], ["Ti", 0.082, 0.0207, 0.6774], ["Ti", 0.7371, 0.7876, 0.2967], ["O", 0.9786, 0.7495, 0.8908], ["La", 0.2199, 0.6083, 0.7969], ["O", 0.9667, 0.6023, 0.3473], ["Ti", 0.0654, 0.2941, 0.6447], ["O", 0.383, 0.1074, 0.6055], ["O", 0.6001, 0.7191, 0.3428], ["N", 0.0237, 0.2275, 0.7426], ["N", 0.7276, 0.1195, 0.74], ["O", 0.1253, 0.5869, 0.8808], ["Ti", 0.4146, 0.4463, 0.4856], ["La", 0.4333, 0.359, 0.6148], ["O", 0.9183, 0.8543, 0.3265], ["N", 0.9471, 0.4589, 0.7813], ["La", 0.2112, 0.8206, 0.8988], ["Ti", 0.7974, 0.0968, 0.5945], ["La", 0.5452, 0.161, 0.5296], ["Ti", 0.0213, 0.7905, 0.3758], ["N", 0.1307, 0.0059, 0.3845], ["N", 0.7076, 0.3848, 0.4581], ["O", 0.7752, 0.6682, 0.5333], ["O", 0.0642, 0.9089, 0.6208], ["O", 0.8241, 0.5481, 0.6639], ["O", 0.8051, 0.8905, 0.4666], ["N", 0.0338, 0.7183, 0.2368], ["Ti", 0.0861, 0.3213, 0.2964], ["La", 0.8515, 0.4822, 0.269], ["O", 0.2186, 0.2569, 0.2966], ["La", 0.453, 0.7476, 0.5693], ["N", 0.0052, 0.4447, 0.4264], ["N", 0.9943, 0.2189, 0.5799], ["N", 0.9404, 0.3674, 0.6671], ["O", 0.6988, 0.8999, 0.5828], ["N", 0.9243, 0.4869, 0.5652], ["O", 0.4623, 0.7449, 0.822], ["N", 0.2889, 0.8112, 0.6024], ["O", 0.1859, 0.4711, 0.6165], ["La", 0.5044, 0.0836, 0.6847], ["N", 0.8978, 0.6879, 0.43], ["H", 0.6953, 0.6292, 0.2184], ["H", 0.126, 0.903, 0.2667], ["H", 0.1311, 0.7359, 0.2263], ["H", 0.0142, 0.7794, 0.2121], ["H", 0.7534, 0.8154, 0.9136], ["H", 0.8154, 0.198, 0.9094], ["H", 0.5168, 0.3715, 0.9289], ["H", 0.3684, 0.3065, 0.8989]]}, "definitions": "The barrier for holes is the channel's valence edge less the insulator's, and that for electrons is the insulator's conduction edge less the channel's. By our own rule, the glass's valence edge passes over one filled level for every 20 anions, which in oxides usually puts it 0.2 to 0.7 eV under the highest, and with nitrogen can put it further. Its conduction edge passes over up to as many empty levels that are spread over fewer than ten atoms.", "run_times": ["r²SCAN and HSE06 on the channel in our DFT code, 2 runs (3 to 12 atoms): 8 to 30 s each on 16 vCPUs (AMD EPYC, Intel Xeon).", "melt, quench and vibrations of the glass with PET-MAD, 6 runs (101 atoms): 1,423 to 3,233 s each on 4 vCPUs (AMD EPYC).", "r²SCAN relaxation of the glass in our DFT code, 6 runs (101 atoms): 284 to 689 s each on 16 vCPUs (AMD EPYC, Intel Xeon).", "levels of the glass in our DFT code, once with HSE06 and twice with dielectric-dependent PBE0, 6 runs (101 atoms): 313 to 1,144 s each on 16 vCPUs (AMD EPYC, Intel Xeon).", "melt and quench of the film with PET-MAD, 16 runs (122 atoms): 1,397 to 2,246 s each on 4 vCPUs (AMD EPYC).", "relaxation of the sheet on the film with PET-MAD and D3, 16 runs (158 atoms): 361 to 714 s each on 4 vCPUs (AMD EPYC).", "r²SCAN+rVV10 relaxation of the stack in our DFT code, 16 runs (158 atoms): 100 to 171 s each on 16 vCPUs (AMD EPYC, Intel Xeon)."]}